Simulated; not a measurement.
{"formula": "NaEuRhH6", "space_group": "F-43m", "property": "magnetic ground state among collinear orders", "method": {"name": "r²SCAN", "program": "dft", "known_error": "On compounds whose moments are Eu's in our tests, it told rightly whether a magnet has a net moment or is an antiferromagnet in 40 of 65, gave a net moment to 25 of the 51 antiferromagnets, and gave moments to all 6 that have no magnetic order. Its competing phases and elements may have used any of our builds. Put on one zero, their energies agreed within 0.13 meV per atom in nine of ten, but about one magnetic run in fifty ended in another state."}, "notes": ["The moments are spins alone, and a site's is that within a sphere whose radius is about 0.4 of its atom's shortest bond.", "The polarisation is averaged over about 0.1 eV.", "r²SCAN can make the volume of a compound of divalent Eu 5% too small.", "r²SCAN can choose the wrong magnetic order in a metal."], "caution": "Some of these results are doubtful; see the notes after them.", "structure": {"cell": {"a": 7.332}, "sites": [["Na", "4a", 0, 0, 0], ["Eu", "4b", 0.5, 0.5, 0.5], ["Rh", "4c", 0.25, 0.25, 0.25], ["H", "24g", 0.0233, 0.25, 0.25]], "relaxed_in": "r²SCAN", "starting_structure": "a calculated one, made by putting other elements into a structure from the Materials Project or the Crystallography Open Database and relaxing it with the learned potential PET-OMat"}, "values": {"magnetic_order": "ferromagnetic", "kind_of_order_is_decided_in_this_method": true, "net_moment_μB_per_formula_unit": 7.0, "magnetisation_T": 0.83, "site_moments_μB": {"Eu": 6.72}, "spin_polarisation_at_fermi_level_percent": 87, "list_of_orders": [{"order": "parallel spins", "energy_meV_per_magnetic_atom": 0}, {"order": "spins opposed in half of the Eu–Eu pairs at 5.18 Å and all at 7.33 Å", "energy_meV_per_magnetic_atom": 4.3}, {"order": "spins opposed in 2/3 of the Eu–Eu pairs at 5.18 Å and none at 7.33 Å", "energy_meV_per_magnetic_atom": 5.7}, {"order": "spins opposed in 2/3 of the Eu–Eu pairs at 5.18 Å and 1/3 at 7.33 Å", "energy_meV_per_magnetic_atom": 5.7}]}, "ground_state": {"method": "r²SCAN", "program": "dft", "energy_above_hull_meV_per_atom": 0}, "notes_on_the_results": {"notes": ["By their coarse meshes of k-points, the list's energies can be several meV off.", "This is the lowest state found from four collinear starts. The list's distances and energies, per Eu, are from rougher runs with fewer k-points, on the structure relaxed from parallel spins. With the full k-points, and relaxed only where that promised a gain, the best other state lies 4.2 meV per Eu higher.", "It isn't a half-metal: the minority spin has a gap of 3.51 eV, but the Fermi level lies 0.05 eV above it. r²SCAN puts europium's filled 4f states too high, which often closes a gap, and then makes its magnetic order and spin polarisation unreliable. In that functional the crystal's electrons nearly fill whole bands, so the real one may well be a semiconductor."]}}